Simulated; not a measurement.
{"formula": "Li2(O2)Br2", "space_group": "C2/m", "property": "refractive index and optical absorption", "method": {"name": "r²SCAN+rVV10 by independent particles, moved to HSE06's gap, without excitons, local fields, phonons or spin–orbit coupling", "program": "dft", "known_error": "We have no test on magnets, and in our tests on 54 other crystals with direct gaps over 1.2 eV, it missed the refractive index measured below the gap by 3% on average."}, "notes": ["In a magnet one shift for all transitions is crude, and those within an ion's own shell, which colour many such crystals, are missing. Local fields, which are strong in a molecule or a molecular ion, would lower the index most along its bonds, and can halve the birefringence.", "The onsets share the error of HSE06's gap. We have no test on such magnets, and in our tests on 44 magnetic insulators of 3d metals HSE06 missed the measured gap by 0.7 eV on average.", "The remaining notes are on the crystal's structure and ground state.", "Where the moments lie on non-metals, the gap in r²SCAN+rVV10 can be far narrower than a hybrid functional's.", "r²SCAN+rVV10 can choose the wrong magnetic order, or give one to a crystal that really has none."], "caution": "The crystal's structure or ground state is in some doubt; see the notes after the results.", "values": {"refractive_index_at_long_wavelengths": 1.67, "electronic_permittivity": 2.8, "refractive_index_at_589_nm": 1.7, "refractive_index_at_589_nm_by_polarisation": {"at 26° from c": 1.65, "along b": 1.7, "at 39° from a": 1.76}, "birefringence_at_long_wavelengths": 0.099, "birefringence_at_589_nm": 0.102, "abbe_number": 27, "onset_of_direct_absorption_at_1_per_μm_eV": 3.41, "onset_above_band_gap_eV": 0.16, "onset_of_direct_absorption_at_10_per_μm_eV": 8.0, "direct_absorption_at_589_nm_per_μm": 0, "efficiency_of_an_ideal_solar_cell_0.5_μm_thick_by_direct_absorption_percent": 1.5}, "structure": {"cell": {"a": 5.321, "b": 5.287, "c": 8.536, "beta": 102.36}, "sites": [["Li", "4i", 0.2028, 0, 0.3606], ["Br", "4i", 0.3099, 0, 0.6743], ["O", "4i", 0.1053, 0, 0.0437]], "relaxed_in": "r²SCAN+rVV10", "starting_structure": "a calculated one from the Alexandria database"}, "ground_state": {"method": "r²SCAN+rVV10", "program": "dft", "energy_above_hull_meV_per_atom": 32, "magnetic_order": "antiferromagnetic"}, "notes_on_the_results": {"notes": ["Every transition is moved up by 1.16 eV, which makes the least direct gap 3.40 eV, as in HSE06. The band gap in HSE06 is 3.25 eV, and without phonons nothing is absorbed between the two.", "The transition across r²SCAN+rVV10's least direct gap is weak: its Kane energy 2|p|²/m is 0.01 eV, as a mean over polarisations. No transition at that point up to 3.0 eV higher has a mean Kane energy of 1 eV.", "Some polarisation reaches 1 per μm at 3.40 eV, and at 3.53 eV all of them do, a spread of 0.13 eV. The first polarisation lies along b and the last at 24° from a, 90° apart.", "Up to 10 eV, the mean ε₂, smoothed by 0.1 eV, has peaks of 0.64 at 4.0 eV and 7.0 at 8.9 eV.", "The remaining notes are on the crystal's structure and ground state.", "The crystal's relaxation began in space group P2_1/c with 12 atoms in the primitive cell, and ended within 0.03 Å of the higher symmetry of space group C2/m.", "The crystal's strongest bonds, judged by their lengths, formed layers before its relaxation, and now form a three-dimensional network."]}, "run_times": {"this_property": ["HSE06 single point with band energies (12 atoms, 32 k-points, bands at 3 k-points, spin-polarised): 19 s on 16 vCPUs (Intel Xeon).", "r²SCAN+rVV10 single point with independent-particle optics (12 atoms, 168 k-points, 78 bands, k·p interpolation between the k-points, spin-polarised): 39 s on 16 vCPUs (Intel Xeon).", "r²SCAN+rVV10 single point with independent-particle optics (12 atoms, 168 k-points, 1 k-point for the optics, 20 empty bands, spin-polarised): 51 s on 16 vCPUs (Intel Xeon).", "Together these used 29 vCPU-minutes."]}}